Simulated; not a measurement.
{"formula": "Al2Ti7O15", "space_group": "P-1", "property": "electric field gradients and quadrupole couplings", "method": {"name": "r²SCAN+U (U = 1.4 eV on Ti)", "program": "dft", "known_error": "In our tests on 74 crystals, none a known magnet or with a U, 83 quadrupole couplings lay typically 10% from the measured ones, but small ones can be far off, and in four salts with nearly degenerate d orbitals Fe's Mössbauer splittings were mostly 1.6 to 3 times too large."}, "notes": ["The gradients are for atoms at rest. Vzz is the tensor's principal value of largest size. A coupling is the size of eQVzz/h, for the isotope's tabulated quadrupole moment Q (Stone, IAEA, INDC(NDS)-0833, 2021). A site's number counts its element's sites in the structure's order.", "The gradients are those of the magnetic state, whose order, uneven filling of the orbitals or slight distortion can give a site a gradient or an asymmetry that the structure's symmetry forbids. Where it makes a site's atoms differ, the largest is given. An NQR line leaves out the hyperfine field of that order, which would split it.", "The remaining notes are on the crystal's structure and ground state.", "r²SCAN+U can choose the wrong magnetic order, or give one to a crystal that really has none.", "A U can give moments to a compound with one d electron that really has none, as it does the metal SrVO₃, and VO₂, whose ions really pair.", "With a U, an order of the d orbitals can distort a crystal far more than it really does."], "caution": "Some of these results are doubtful; see the notes after them.", "structure": {"cell": {"a": 6.041, "b": 9.134, "c": 9.884, "alpha": 78.93, "beta": 72.22, "gamma": 80.49}, "sites": [["Al", "2i", 0.2163, 0.6856, 0.722], ["Al", "2i", 0.2819, 0.315, 0.2763], ["Ti", "1a", 0, 0, 0], ["Ti", "1d", 0.5, 0, 0], ["Ti", "2i", 0.0799, 0.9806, 0.3512], ["Ti", "2i", 0.1005, 0.3766, 0.6127], ["Ti", "2i", 0.1828, 0.355, 0.9495], ["Ti", "2i", 0.314, 0.6439, 0.046], ["Ti", "2i", 0.4025, 0.6233, 0.3852], ["Ti", "2i", 0.4214, 0.0186, 0.649], ["O", "2i", 0.011, 0.3744, 0.8152], ["O", "2i", 0.0437, 0.2144, 0.3061], ["O", "2i", 0.1034, 0.0143, 0.7876], ["O", "2i", 0.1132, 0.765, 0.3909], ["O", "2i", 0.1358, 0.6014, 0.9078], ["O", "2i", 0.1887, 0.4522, 0.3963], ["O", "2i", 0.2061, 0.1511, 0.992], ["O", "2i", 0.2502, 0.9995, 0.5002], ["O", "2i", 0.2694, 0.8526, 0.011], ["O", "2i", 0.312, 0.5497, 0.6008], ["O", "2i", 0.3453, 0.4005, 0.091], ["O", "2i", 0.3881, 0.2337, 0.6068], ["O", "2i", 0.3969, 0.9861, 0.214], ["O", "2i", 0.4556, 0.7832, 0.6978], ["O", "2i", 0.4846, 0.3745, 0.8184]], "relaxed_in": "r²SCAN+U (U = 1.4 eV on Ti)", "starting_structure": "a measured one from the Crystallography Open Database"}, "values": {"sites": {"Al1": {"Vzz_1e21_V_per_m2": -1.83, "asymmetry": 0.74, "Vzz_axis": "along a", "isotope": "27Al", "quadrupole_coupling_size_MHz": 6.48, "highest_NQR_line_MHz": 1.79}, "Al2": {"Vzz_1e21_V_per_m2": -1.77, "asymmetry": 0.62, "Vzz_axis": "along a", "isotope": "27Al", "quadrupole_coupling_size_MHz": 6.27, "highest_NQR_line_MHz": 1.77}, "Ti1": {"Vzz_1e21_V_per_m2": 2.07, "asymmetry": 0.72, "isotope": "49Ti", "quadrupole_coupling_size_MHz": 12.4, "highest_NQR_line_MHz": 2.51}, "Ti2": {"Vzz_1e21_V_per_m2": 3.52, "asymmetry": 0.53, "isotope": "49Ti", "quadrupole_coupling_size_MHz": 21.0, "highest_NQR_line_MHz": 4.37}, "Ti3": {"Vzz_1e21_V_per_m2": 1.72, "asymmetry": 0.84, "isotope": "49Ti", "quadrupole_coupling_size_MHz": 10.3, "highest_NQR_line_MHz": 2.04}, "Ti4": {"Vzz_1e21_V_per_m2": 2.92, "asymmetry": 0.23, "isotope": "49Ti", "quadrupole_coupling_size_MHz": 17.4, "highest_NQR_line_MHz": 3.72}, "Ti5": {"Vzz_1e21_V_per_m2": -1.31, "asymmetry": 0.8, "isotope": "49Ti", "quadrupole_coupling_size_MHz": 7.85, "highest_NQR_line_MHz": 1.57}, "Ti6": {"Vzz_1e21_V_per_m2": 4.25, "asymmetry": 0.19, "isotope": "49Ti", "quadrupole_coupling_size_MHz": 25.4, "highest_NQR_line_MHz": 5.41}, "Ti7": {"Vzz_1e21_V_per_m2": 2.85, "asymmetry": 0.22, "isotope": "49Ti", "quadrupole_coupling_size_MHz": 17.0, "highest_NQR_line_MHz": 3.63}, "Ti8": {"Vzz_1e21_V_per_m2": 2.17, "asymmetry": 0.72, "isotope": "49Ti", "quadrupole_coupling_size_MHz": 13.0, "highest_NQR_line_MHz": 2.62}, "O1": {"Vzz_1e21_V_per_m2": -2.86, "asymmetry": 0.14, "isotope": "17O", "quadrupole_coupling_size_MHz": 1.77, "highest_NQR_line_MHz": 0.53}, "O2": {"Vzz_1e21_V_per_m2": -5.52, "asymmetry": 0.17, "isotope": "17O", "quadrupole_coupling_size_MHz": 3.41, "highest_NQR_line_MHz": 1.02}, "O3": {"Vzz_1e21_V_per_m2": -2.8, "asymmetry": 0.55, "isotope": "17O", "quadrupole_coupling_size_MHz": 1.73, "highest_NQR_line_MHz": 0.494}, "O4": {"Vzz_1e21_V_per_m2": -1.62, "asymmetry": 0.63, "isotope": "17O", "quadrupole_coupling_size_MHz": 1.0, "highest_NQR_line_MHz": 0.281}, "O5": {"Vzz_1e21_V_per_m2": 1.93, "asymmetry": 0.1, "isotope": "17O", "quadrupole_coupling_size_MHz": 1.19, "highest_NQR_line_MHz": 0.358}, "O6": {"Vzz_1e21_V_per_m2": 2.27, "asymmetry": 0.34, "isotope": "17O", "quadrupole_coupling_size_MHz": 1.41, "highest_NQR_line_MHz": 0.413}, "O7": {"Vzz_1e21_V_per_m2": -2.31, "asymmetry": 0.3, "isotope": "17O", "quadrupole_coupling_size_MHz": 1.43, "highest_NQR_line_MHz": 0.422}, "O8": {"Vzz_1e21_V_per_m2": -4.29, "asymmetry": 0.01, "isotope": "17O", "quadrupole_coupling_size_MHz": 2.66, "highest_NQR_line_MHz": 0.797}, "O9": {"Vzz_1e21_V_per_m2": -2.26, "asymmetry": 0.28, "isotope": "17O", "quadrupole_coupling_size_MHz": 1.4, "highest_NQR_line_MHz": 0.413}, "O10": {"Vzz_1e21_V_per_m2": 2.32, "asymmetry": 0.23, "isotope": "17O", "quadrupole_coupling_size_MHz": 1.43, "highest_NQR_line_MHz": 0.426}, "O11": {"Vzz_1e21_V_per_m2": 1.81, "asymmetry": 0.12, "isotope": "17O", "quadrupole_coupling_size_MHz": 1.12, "highest_NQR_line_MHz": 0.336}, "O12": {"Vzz_1e21_V_per_m2": -1.77, "asymmetry": 0.58, "isotope": "17O", "quadrupole_coupling_size_MHz": 1.1, "highest_NQR_line_MHz": 0.311}, "O13": {"Vzz_1e21_V_per_m2": -2.32, "asymmetry": 0.17, "isotope": "17O", "quadrupole_coupling_size_MHz": 1.43, "highest_NQR_line_MHz": 0.428}, "O14": {"Vzz_1e21_V_per_m2": -5.55, "asymmetry": 0.17, "isotope": "17O", "quadrupole_coupling_size_MHz": 3.43, "highest_NQR_line_MHz": 1.02}, "O15": {"Vzz_1e21_V_per_m2": -2.31, "asymmetry": 0.11, "isotope": "17O", "quadrupole_coupling_size_MHz": 1.43, "highest_NQR_line_MHz": 0.429}}}, "ground_state": {"method": "r²SCAN+U", "program": "dft", "energy_above_hull_meV_per_atom": 3, "magnetic_order": "ferrimagnetic", "kind_of_order_is_decided_in_this_method": false}, "notes_on_the_results": {"notes": ["By Löwdin's projections, Al1's p orbital along the axis of Vzz holds 0.41 electrons, and the two across it 0.41 each on average; Al2's p orbital along the axis of Vzz holds 0.41 electrons, and the two across it 0.41 each on average. These counts move charge from anions to cations, so they compare only between sites with like neighbours, and to about 0.03 electron. So small an imbalance says little about the gradient.", "At Ti1, Ti2, Ti3, Ti4, Ti5, Ti6, Ti7, Ti8, O1, O2, O3, O4, O5, O6, O7, O8, O9, O10, O11, O12, O13, O14 and O15, a coarser mesh of k-points may change the gradient by up to a quarter, or by 0.04 × 10²¹ V/m² where it is small.", "Where the asymmetry is near 1, Vzz's sign and axis say little.", "The remaining notes are on the crystal's structure and ground state.", "The crystal's relaxation began in space group C2/m with 24 atoms in the primitive cell, and didn't keep that symmetry.", "The magnetic order is undecided, since the lowest states are too close to rank with confidence.", "Against the structure on which the magnetic orders were first compared, the lowest one's relaxation strains the crystal by up to 1.1% and shifts atoms by up to 0.09 Å.", "The electrons with a U may settle in several states, and this is the lowest that a search found in this cell.", "The crystal comes out as a metal with its U, which suits insulators: a U favours moments, and an order of charges or orbitals that would open a gap can be missed."]}, "run_times": {"this_property": ["r²SCAN+U single point with electric field gradients, 2 runs (48 atoms, spin-polarised): 4.2 min (112 k-points) and 19 min (240 k-points) on 16 vCPUs (Intel Xeon).", "r²SCAN+U single point (48 atoms, 240 k-points, spin-polarised): 4.7 min on 32 vCPUs (AMD EPYC).", "Together these used 8.6 vCPU-hours."]}}